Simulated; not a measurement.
{"formula": "CeFeSi2", "space_group": "P-1", "property": "electric field gradients and quadrupole couplings", "method": {"name": "r²SCAN", "program": "dft", "known_error": "In our tests on 74 crystals, none a known magnet or with a U, 83 quadrupole couplings lay typically 10% from the measured ones, but small ones can be far off, and in four salts with nearly degenerate d orbitals Fe's Mössbauer splittings were mostly 1.6 to 3 times too large."}, "notes": ["The gradients are for atoms at rest. Vzz is the tensor's principal value of largest size. A site's number counts its element's sites in the structure's order.", "Spin–orbit coupling is left out, which can move the gradients at and beside Ce. In our tests it moved some heavy elements' by next to nothing, and Bi's in Bi₂Se₃ by over half.", "The gradients are those of the magnetic state, whose order, uneven filling of the orbitals or slight distortion can give a site a gradient or an asymmetry that the structure's symmetry forbids. Where it makes a site's atoms differ, the largest is given.", "The remaining notes are on the crystal's structure and ground state.", "r²SCAN leaves the 4f electron of trivalent Ce at the Fermi level, which can make an insulator a metal. A partly filled 4f shell has several states in r²SCAN, and a calculation can end in one that is up to 0.1 eV per atom above the lowest.", "r²SCAN can give a metal moments that are too large, or that the real one lacks, and can choose the wrong order."], "caution": "Some of these results are doubtful; see the notes after them.", "structure": {"cell": {"a": 4.044, "b": 4.317, "c": 8.089, "alpha": 75.62, "beta": 89.85, "gamma": 89.85}, "sites": [["Ce", "2i", 0.2484, 0.3876, 0.2079], ["Fe", "2i", 0.2504, 0.1132, 0.6118], ["Si", "2i", 0.2501, 0.0484, 0.9063], ["Si", "2i", 0.2496, 0.6744, 0.5029]], "relaxed_in": "r²SCAN", "starting_structure": "a calculated one from the Materials Project"}, "values": {"sites": {"Ce": {"Vzz_1e21_V_per_m2": null}, "Fe": {"Vzz_1e21_V_per_m2": 3.22, "asymmetry": 0.87, "Vzz_axis": "at 20° to its shortest bond (to Si)"}, "Si1": {"Vzz_1e21_V_per_m2": 2.92, "asymmetry": 0.91}, "Si2": {"Vzz_1e21_V_per_m2": -1.28, "asymmetry": 0.33}}}, "ground_state": {"method": "r²SCAN", "program": "dft", "energy_above_hull_meV_per_atom": 0, "magnetic_order": "antiferromagnetic"}, "notes_on_the_results": {"notes": ["In 10²¹ V/m², Vzz comes out as +8.27 (asymmetry 0.45) at Ce. That isn't given as a value, since the f shell may be partly filled, and this calculation can't be relied on for which of its orbitals are filled.", "By Löwdin's projections, Fe's d orbitals hold 7.01 electrons, and dxy + dx²−y² − (dxz + dyz)/2 − dz² is +0.11, with z along the axis of Vzz. These counts move charge from anions to cations, so they compare only between sites with like neighbours, and to about 0.03 electron. A positive imbalance makes Vzz more positive, but uneven p orbitals, which aren't counted, often outweigh it.", "At Si1 and Si2, a coarser mesh of k-points may change the gradient by up to a quarter, or by 0.04 × 10²¹ V/m² where it is small.", "Where the asymmetry is near 1, Vzz's sign and axis say little.", "The remaining notes are on the crystal's structure and ground state.", "The crystal's structure is within 0.1 Å of space group P2_1/m.", "The crystal's relaxation began in space group Cmcm with 8 atoms in the primitive cell, and didn't keep that symmetry.", "Against the structure on which the magnetic orders were first compared, the lowest one's relaxation shifts atoms by up to 0.35 Å."]}, "run_times": {"this_property": ["r²SCAN single point with electric field gradients, 2 runs (16 atoms, spin-polarised): 4.8 min (360 k-points) and 11 min (756 k-points) on 16 vCPUs (AMD EPYC).", "r²SCAN single point (16 atoms, 360 k-points, spin-polarised): 5.1 min on 16 vCPUs (AMD EPYC).", "Together these used 5.6 vCPU-hours."]}}